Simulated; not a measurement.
{"formula": "CsSc(SeO3)2", "space_group": "Pnma", "property": "relaxed structure and ground state", "method": {"name": "vdW-DF3-opt2", "program": "VASP 6.6.1", "in_general": "The crystal is relaxed with density functional theory in VASP, a plane-wave PAW code, using vdW-DF3-opt2, a nonlocal van der Waals functional, with spin. DFT starts from a learned potential's guess (PET-MAD or PET-OMat) where that lies near the starting structure, and from the starting structure too where the guess goes far. A few collinear magnetic orders are tried wherever a moment survives, and the relaxation keeps the starting symmetry unless such an order lowers it. All this is at 0 K, for perfectly ordered crystals, without zero-point energy, spin–orbit coupling or a Hubbard U. VASP gives the energies, forces and stresses, and our own optimiser moves the atoms and the cell, with the stress corrected for the finite cutoff."}, "values": {"volume_Å3_per_atom": 16.94, "density_g_per_cm3": 4.23, "formation_energy_eV_per_atom": -1.885, "band_gap_eV": 4.2, "least_direct_gap_eV": 4.22, "magnetic_order": "none"}, "structure": {"cell": {"a": 17.49, "b": 5.65, "c": 6.855}, "sites": [["Cs", "4c", 0.1086, 0.25, 0.135], ["Sc", "4c", 0.3714, 0.25, 0.162], ["Se", "4c", 0.0298, 0.25, 0.6122], ["Se", "4c", 0.2518, 0.25, 0.6123], ["O", "4c", 0.3209, 0.25, 0.4338], ["O", "4c", 0.431, 0.25, 0.8871], ["O", "8d", 0.0493, 0.0114, 0.7621], ["O", "8d", 0.1967, 0.0143, 0.5377]], "relaxed_in": "vdW-DF3-opt2", "starting_structure": "a measured one from the Crystallography Open Database", "before_relaxation": {"space_group": "Pnma", "cell": {"a": 17.48, "b": 5.604, "c": 6.992}, "sites": [["Cs", "4c", 0.1062, 0.25, 0.1306], ["Sc", "4c", 0.3698, 0.25, 0.1471], ["Se", "4c", 0.0311, 0.25, 0.6101], ["Se", "4c", 0.2518, 0.25, 0.5848], ["O", "4c", 0.3151, 0.25, 0.407], ["O", "4c", 0.4344, 0.25, 0.8851], ["O", "8d", 0.0524, 0.0128, 0.7529], ["O", "8d", 0.1965, 0.0184, 0.5241]]}}, "measured": ["Measured at 298 K: a = 17.480 Å, b = 5.604 Å and c = 6.992 Å (Song and Ok, Inorganic Chemistry, 2015; COD 4342921). The relaxed volume is 1.1% smaller. In the measured cell, the relaxed fractional coordinates put every atom within 0.22 Å of its measured place. One Se atom's 3 nearest O in the measured crystal lie at a mean of 1.67 Å, and in the relaxed one the same atoms lie at a mean of 1.72 Å. Either the calculation or the measurement may be at fault, since published coordinates are often much less sure than the cell."], "notes_on_the_results": {"notes": ["Relaxed CsSc(SeO₃)₂: space group Pnma, 40 atoms in the primitive cell, 16.94 Å³ per atom, 4.23 g/cm³", "Neighbours: Cs has 12 O at 3.07 to 3.78 Å and 4 Se (1 at 3.55, 2 at 3.74 and 1 at 3.84 Å) [3 more Se at 4.10 to 4.12 Å]. Sc has 6 O at 2.06 to 2.15 Å [ScO₆ octahedron, angles 85 to 97°]. Se1 has 3 O at 1.73 Å and 1 Cs at 3.55 Å. Se2 has 3 O at 1.72 Å and 2 Cs at 3.74 Å. O1, O2 and O3 have 1 Se at 1.72 to 1.73 Å, 1 Sc at 2.06 to 2.15 Å (Se–O–Sc 118 to 161°) and 2 Cs at 3.07 to 3.38 Å. O4 has 1 Se at 1.72 Å, 1 Sc at 2.09 Å (Se–O–Sc 139°) and 2 Cs at 3.43 and 3.78 Å.", "Formation energy: −1.885 eV per atom, from bcc Cs (space group Im-3m), hcp Sc (space group P6_3/mmc), trigonal Se (space group P3_121) and O₂ molecules.", "Magnetism: no moments survive from a start with parallel spins.", "Band gap (vdW-DF3-opt2): 4.20 eV, indirect, from a point near k = (0, 0.25, 0.2) to the zone-boundary point k = (0, 0.5, 0.5). The least direct gap is 4.22 eV, at Γ. Here k is in the reciprocal axes of the conventional cell."]}, "run_times": {"this_calculation": ["The learned potential PET-MAD, first guess at the structure, which DFT may not use (40 atoms): 14 s on 4 vCPUs (AMD EPYC).", "VASP, vdW-DF3-opt2 single point, 2 runs (40 atoms): 3.4 min (8 k-points, spin-polarised, light settings) and 6.6 min (40 k-points) on 32 vCPUs.", "The learned potential PET-OMat, finite-difference Hessian to precondition DFT's relaxation (40 atoms): 14 s on 4 vCPUs (AMD EPYC).", "VASP, vdW-DF3-opt2 relaxation (40 atoms, 8 k-points, 5 steps): 9.4 min on 32 vCPUs (Intel Xeon).", "VASP, vdW-DF3-opt2 single point with band energies (40 atoms, 16 k-points, bands at 86 k-points): 26 min on 32 vCPUs (Intel Xeon).", "Together these used 24 vCPU-hours."]}}